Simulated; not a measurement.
{"formula": "GaAl7N8", "space_group": "Cm", "property": "surface energy and band edges", "of": {"face": "(1 1 -1)", "terminations": ["2 Al, with 2 N at 0.52 Å, 2 N at 0.92 Å and 2 Al at 1.98 Å beneath it as cut", "GaAl, with 2 N at 1.10 Å beneath it as cut"]}, "method": {"name": "r²SCAN on a slab, with HSE06 for the band edges that are marked so", "program": "dft", "known_error": "We haven't tested such a face's values against measurement."}, "notes": ["The surface stress is rough: in our test on one face of a metal, it went from 0.8 to 1.9 N/m with the mesh and the thickness.", "The cut breaks 11.3 Al–N (1.89 to 1.90 Å) and 5.6 Ga–N (1.94 to 1.95 Å) bonds per nm², for the two new faces together.", "The slab's two sides differ, so its energy and stress are their means, and any pair of numbers is in the order of the terminations.", "The slab is bare and stoichiometric. A learned potential (PET-OMat) chose its cut and starting positions, from which r²SCAN relaxed it, with its middle held. A reconstruction may have been missed.", "The remaining notes are on the crystal's structure and ground state.", "The gap in r²SCAN is typically 20 to 30% too narrow, by our tests."], "caution": "Some of these results are doubtful; see the notes after them.", "values": {"mean_surface_energy_J_per_m2": 3.32, "ionisation_energy_eV": null, "electron_affinity_eV": null, "mean_tensile_surface_stress_averaged_over_directions_N_per_m": -0.7, "outer_atoms_move_out_from_slab_middle_A": [{"Al": -0.29}, {"Al": -0.55, "Ga": -0.04}]}, "structure": {"cell": {"a": 10.018, "b": 6.231, "c": 7.364, "beta": 132.88}, "sites": [["Ga", "2a", 0, 0, 0], ["Al", "2a", 0.0854, 0, 0.6667], ["Al", "2a", 0.5012, 0, 0.0005], ["Al", "2a", 0.5827, 0, 0.666], ["Al", "4b", 0.2511, 0.2502, 0.5007], ["Al", "4b", 0.3348, 0.2494, 0.1681], ["N", "2a", 0.3109, 0, 0.0007], ["N", "2a", 0.3929, 0, 0.6667], ["N", "2a", 0.8053, 0, 1], ["N", "2a", 0.8928, 0, 0.6602], ["N", "4b", 0.0613, 0.2506, 0.5007], ["N", "4b", 0.1471, 0.2547, 0.1709]], "relaxed_in": "r²SCAN", "starting_structure": "an ordered model of a disordered alloy, made by putting other elements into a structure from the Materials Project or the Crystallography Open Database and relaxing it with the learned potential PET-OMat", "slab": {"atoms": 80, "thickness_A": 23.8, "surface_cell": {"a": 5.9, "b": 6.23, "gamma": 105.3}}}, "ground_state": {"method": "r²SCAN", "program": "dft", "energy_above_hull_meV_per_atom": 3, "magnetic_order": "none"}, "notes_on_the_results": {"notes": ["Once relaxed, the slab seems to have an electric field inside, which tilts its levels from one face to the other. So its levels are unreliable, and aren't given as values.", "Relaxing forms new Al–N bonds of 1.90 Å in place of severed ones.", "It moves Al atoms by up to 1.1 Å, so the values are of a face that has rearranged, and may no longer end as it was cut.", "The slab has no gap, because its faces have states of their own or charge passes between them. Moments or a larger reconstruction could open a gap and lower the energy."]}, "run_times": {"this_property": ["The learned potential PET-OMat, first guess at the structure, which DFT may not use (16 atoms): 10 s on 4 vCPUs (AMD EPYC).", "The learned potential PET-OMat, screening and relaxations of candidate slabs, 4 runs (at most 128 atoms): from 45 s (1 face) to 7.1 min (14 faces) on 16 vCPUs, summing to 12 min.", "r²SCAN single point, 15 runs: from 11 s (64 atoms, 4 k-points, cell with vacuum) to 3.3 min (80 atoms, 90 k-points, cell with vacuum) on 16 vCPUs (AMD EPYC), summing to 13 min.", "r²SCAN single point, 6 runs: from 11 s (32 atoms, 9 k-points, cell with vacuum) to 34 s (16 atoms, 80 k-points) on 4 vCPUs, summing to 1.8 min.", "r²SCAN relaxation in a fixed cell (32 atoms, 9 k-points, cell with vacuum, 4 steps): 27 s on 4 vCPUs (Intel Xeon 6975P-C).", "r²SCAN relaxation in a fixed cell, 6 runs (cell with vacuum): from 16 s (48 atoms, 9 k-points, 5 steps) to 1.7 min (80 atoms, 42 k-points, 5 steps) on 16 vCPUs (AMD EPYC), summing to 4.0 min.", "r²SCAN single point with band energies, 2 runs (cell with vacuum): 28 s (48 atoms, 16 k-points, bands at 24 k-points) and 57 s (96 atoms, 8 k-points, bands at 17 k-points) on 16 vCPUs (AMD EPYC).", "r²SCAN single point with band energies, 2 runs (16 atoms, bands at 1 k-point): 5 s (45 k-points) and 6 s (32 k-points) on 4 vCPUs (AMD EPYC).", "HSE06 single point (16 atoms, 32 k-points): 20 s on 16 vCPUs (AMD EPYC).", "HSE06 single point, 3 runs (cell with vacuum): from 91 s (32 atoms, 9 k-points) to 20 min (48 atoms, 16 k-points) on 16 vCPUs (AMD EPYC), summing to 33 min.", "Together these used 17 vCPU-hours.", "These runs were for 4 cuts of its faces together."]}}